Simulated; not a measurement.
{"material": "amorphous Ti₀.₇Ga₀.₃O₁.₈₅ on monolayer MoTe₂", "family": "amorphous insulators on monolayer channels", "design": {"channel": "MoTe2", "host": "Ti", "guest": "Ga", "share": 0.3, "nitrogen": 0}, "what": "one cell of amorphous Ti₀.₇Ga₀.₃O₁.₈₅", "formula": "Ga12Ti28O74", "method": "Quenched from the melt with the learned potential PET-MAD, which also gave the vibrations, and relaxed with its cell in r²SCAN (our DFT code). The gap with vibrations is from one snapshot, so its difference from the gap at rest is noisy. A gap is at Γ. It passes over one filled level for every 20 anions, and up to as many empty ones that are spread over fewer than ten atoms. The number of empty levels that are passed over is 0 in r²SCAN, 0 in HSE06, and in dielectric-dependent PBE0 0 at rest and 2 in the snapshot. So those four gaps may not all end on the same level. With no empty level passed over in each, and the same filled ones, the gaps would be 3.42, 4.65, 5.23 and 4.62 eV. Our DFT code is version 0.2.0, and VASP is version 6.6.1, in our patched build r10. PET-MAD gives forces in two ways, as the gradient of its energy and by a quicker direct prediction, which needn't agree with it. This cell was quenched with the gradient, and the glasses in the method's own check against measurements with the direct forces. The optical permittivity is from r²SCAN in VASP.", "check_against_measurements": {"summary": "This method failed its check, against 20 barriers for holes by photoemission on MoS₂ and WS₂ of one or more layers. A change of insulator was 1.31 eV off (root mean square), where 0.5 was allowed and predicting no change gives 1.28. The values were 1.0 eV off, and the worst, one each of TiO₂ and ZnO, 2.5 eV. Three changes of channel on silica were 0.95 eV off, against 0.57. Six conduction edges by internal photoemission were from 0.4 eV too low to 1.4 eV too high. These figures are from before hydrogen was tethered to the anions in the melt. The channel's gap, which the barrier for electrons subtracts, is unchecked, as are the density, the permittivity and the bonds.", "properties": {}}, "caveats": ["By our own rule, a cell is partly crystallised if its cations' strongest Bragg peak is over half a perfect crystal's. Glassy ones have 0.15 to 0.4 of it, and some lie between.", "The hybrid's gaps of these glasses can miss those of real films by about 2 eV either way. Silica's is 9.9 eV against a measured 8.9 (Afanas'ev and Stesmans, 2000)."], "quench_ps": 14.7, "partly_crystallised": false, "density_g_cm3": 3.716, "optical_permittivity_zz": 4.331, "gap_ev": {"r2scan": 3.422, "hse06": 4.65, "dielectric_dependent_pbe0": 5.232, "dielectric_dependent_pbe0_with_vibrations": 4.83}, "cations": {"Ga": {"anions_around": 4.583, "median_bond_angstrom": 1.875}, "Ti": {"anions_around": 5.071, "median_bond_angstrom": 1.909}}, "largest_force_left_ev_angstrom": 0.03, "structure_from_learned_potential": {"lattice_angstrom": [[11.484, 0.0, 0.0], [0.0, 11.484, 0.0], [0.0, 0.0, 11.484]], "sites_fractional": [["Ti", 0.1075, 0.4649, 0.7438], ["Ga", 0.7269, 0.9072, 0.8207], ["Ga", 0.0888, 0.106, 0.0884], ["Ga", 0.8529, 0.3397, 0.289], ["Ti", 0.7677, 0.4157, 0.0102], ["O", 0.1519, 0.0008, 0.4734], ["O", 0.9234, 0.7927, 0.4839], ["O", 0.9103, 0.2076, 0.9326], ["Ti", 0.1454, 0.6518, 0.1726], ["O", 0.154, 0.7517, 0.5368], ["O", 0.196, 0.9862, 0.1266], ["O", 0.5185, 0.4076, 0.4441], ["Ti", 0.4612, 0.9164, 0.3092], ["O", 0.1453, 0.4094, 0.8929], ["O", 0.9172, 0.0373, 0.4968], ["O", 0.5099, 0.1552, 0.729], ["O", 0.5666, 0.7493, 0.0488], ["O", 0.571, 0.2205, 0.2812], ["O", 0.9219, 0.439, 0.9285], ["Ga", 0.1365, 0.7422, 0.6977], ["O", 0.7197, 0.42, 0.3347], ["Ti", 0.9653, 0.4008, 0.5237], ["Ga", 0.5661, 0.3888, 0.2913], ["Ti", 0.3074, 0.0034, 0.5062], ["O", 0.782, 0.8756, 0.1125], ["O", 0.4891, 0.3638, 0.8792], ["Ti", 0.3387, 0.7155, 0.5346], ["O", 0.1267, 0.256, 0.0569], ["O", 0.0712, 0.6129, 0.7544], ["Ga", 0.6281, 0.8952, 0.0847], ["O", 0.4077, 0.4212, 0.6502], ["Ti", 0.6845, 0.1555, 0.6825], ["Ti", 0.8397, 0.9127, 0.5714], ["O", 0.8619, 0.9683, 0.8883], ["O", 0.934, 0.8859, 0.6885], ["O", 0.9705, 0.3898, 0.7017], ["O", 0.3425, 0.362, 0.0594], ["Ti", 0.6191, 0.6551, 0.9247], ["O", 0.7128, 0.7472, 0.828], ["Ti", 0.0666, 0.7768, 0.4003], ["O", 0.7337, 0.367, 0.8619], ["Ti", 0.5388, 0.0919, 0.8894], ["O", 0.104, 0.7646, 0.0678], ["Ti", 0.6109, 0.6978, 0.6619], ["Ti", 0.0269, 0.3959, 0.0363], ["O", 0.262, 0.3414, 0.3931], ["O", 0.0854, 0.1323, 0.2903], ["O", 0.4799, 0.1616, 0.0142], ["O", 0.8348, 0.2031, 0.694], ["Ti", 0.3195, 0.4317, 0.5092], ["Ti", 0.8701, 0.3045, 0.8092], ["O", 0.9304, 0.5562, 0.5037], ["O", 0.9394, 0.0725, 0.1337], ["O", 0.5841, 0.5718, 0.7738], ["O", 0.1185, 0.8494, 0.8196], ["O", 0.6384, 0.3374, 0.6493], ["Ti", 0.8148, 0.6645, 0.4739], ["O", 0.09, 0.5163, 0.1098], ["O", 0.5163, 0.8059, 0.755], ["O", 0.1816, 0.4454, 0.605], ["O", 0.6148, 0.9504, 0.9313], ["O", 0.0579, 0.652, 0.3098], ["O", 0.6696, 0.1551, 0.5134], ["O", 0.499, 0.4994, 0.1963], ["O", 0.278, 0.2128, 0.8212], ["O", 0.8827, 0.3698, 0.1296], ["O", 0.9982, 0.3772, 0.3505], ["O", 0.7177, 0.5627, 0.005], ["Ti", 0.4799, 0.4212, 0.0283], ["Ti", 0.176, 0.875, 0.985], ["Ti", 0.1766, 0.978, 0.287], ["O", 0.9891, 0.906, 0.2964], ["O", 0.6871, 0.1411, 0.8467], ["O", 0.3738, 0.8516, 0.4621], ["O", 0.4928, 0.6804, 0.5685], ["O", 0.087, 0.0176, 0.9473], ["O", 0.1954, 0.8244, 0.3056], ["Ga", 0.0487, 0.1004, 0.5603], ["Ti", 0.3533, 0.1193, 0.7227], ["Ti", 0.3746, 0.8551, 0.788], ["Ti", 0.4587, 0.6517, 0.152], ["O", 0.72, 0.985, 0.6761], ["O", 0.3016, 0.6455, 0.1591], ["O", 0.8164, 0.1863, 0.3152], ["O", 0.3014, 0.73, 0.6989], ["O", 0.551, 0.9896, 0.4103], ["O", 0.4738, 0.5755, 0.9867], ["O", 0.3143, 0.8218, 0.938], ["O", 0.7296, 0.7767, 0.5755], ["O", 0.3261, 0.0204, 0.3291], ["O", 0.0689, 0.0833, 0.7147], ["Ti", 0.5316, 0.418, 0.7412], ["Ga", 0.2496, 0.2982, 0.9491], ["Ga", 0.1227, 0.272, 0.3686], ["Ti", 0.8411, 0.0815, 0.0087], ["O", 0.7896, 0.7033, 0.3249], ["O", 0.6284, 0.3478, 0.0852], ["O", 0.6944, 0.564, 0.5516], ["O", 0.7159, 0.1125, 0.088], ["O", 0.4006, 0.01, 0.8457], ["O", 0.3331, 0.1475, 0.5618], ["O", 0.533, 0.98, 0.1802], ["Ga", 0.9196, 0.0611, 0.3177], ["Ga", 0.827, 0.8446, 0.2598], ["O", 0.316, 0.5797, 0.4564], ["O", 0.3112, 0.9578, 0.6644], ["Ga", 0.5845, 0.1874, 0.1268], ["Ti", 0.0124, 0.9749, 0.8068], ["Ti", 0.6648, 0.1027, 0.373], ["Ti", 0.6705, 0.4148, 0.5072], ["O", 0.7713, 0.9722, 0.3466], ["O", 0.0638, 0.25, 0.5184], ["O", 0.8252, 0.3496, 0.5126], ["O", 0.4852, 0.7612, 0.2631]]}, "structure_after_r2scan": {"lattice_angstrom": [[11.436, -0.025, 0.473], [-0.025, 11.519, 0.296], [0.473, 0.296, 11.428]], "sites_fractional": [["Ti", 0.0996, 0.4719, 0.7312], ["Ga", 0.7157, 0.9262, 0.8292], ["Ga", 0.0892, 0.1112, 0.094], ["Ga", 0.8513, 0.3281, 0.2874], ["Ti", 0.7538, 0.3806, 0.0077], ["O", 0.1921, 0.0362, 0.4657], ["O", 0.9347, 0.775, 0.4829], ["O", 0.9229, 0.1774, 0.9163], ["Ti", 0.1381, 0.6395, 0.1584], ["O", 0.1595, 0.7513, 0.5281], ["O", 0.2066, 0.0033, 0.1203], ["O", 0.5056, 0.3899, 0.4325], ["Ti", 0.4614, 0.9075, 0.3204], ["O", 0.1394, 0.4252, 0.8844], ["O", 0.9441, 0.0233, 0.4969], ["O", 0.4949, 0.1791, 0.7539], ["O", 0.5963, 0.7251, 0.0746], ["O", 0.5794, 0.1973, 0.2901], ["O", 0.9085, 0.4176, 0.9145], ["Ga", 0.1164, 0.7623, 0.6926], ["O", 0.7126, 0.4079, 0.3185], ["Ti", 0.9507, 0.3894, 0.5176], ["Ga", 0.5654, 0.3662, 0.2748], ["Ti", 0.3521, 0.0374, 0.5021], ["O", 0.7941, 0.8965, 0.1178], ["O", 0.4835, 0.384, 0.8827], ["Ti", 0.3394, 0.7179, 0.5355], ["O", 0.1131, 0.2636, 0.0497], ["O", 0.0625, 0.6189, 0.7417], ["Ga", 0.6374, 0.8761, 0.0963], ["O", 0.4126, 0.4462, 0.6448], ["Ti", 0.6711, 0.1863, 0.6838], ["Ti", 0.8674, 0.8913, 0.5826], ["O", 0.8609, 0.9566, 0.8883], ["O", 0.9806, 0.8657, 0.6899], ["O", 0.9705, 0.3844, 0.6895], ["O", 0.3254, 0.3672, 0.0621], ["Ti", 0.6209, 0.6475, 0.9314], ["O", 0.6966, 0.7614, 0.8377], ["Ti", 0.0797, 0.7764, 0.3927], ["O", 0.7281, 0.3122, 0.8738], ["Ti", 0.5096, 0.0727, 0.9], ["O", 0.1008, 0.7729, 0.0764], ["Ti", 0.6004, 0.7309, 0.6741], ["Ti", 0.0144, 0.3965, 0.0243], ["O", 0.2614, 0.3594, 0.3805], ["O", 0.0963, 0.1416, 0.2841], ["O", 0.475, 0.1469, 0.0292], ["O", 0.8278, 0.2004, 0.69], ["Ti", 0.3324, 0.4344, 0.4943], ["Ti", 0.8789, 0.2822, 0.8079], ["O", 0.9283, 0.5442, 0.4987], ["O", 0.9376, 0.0803, 0.1519], ["O", 0.579, 0.5922, 0.7722], ["O", 0.1424, 0.8651, 0.8275], ["O", 0.6325, 0.3503, 0.6526], ["Ti", 0.8156, 0.6544, 0.4692], ["O", 0.0656, 0.5178, 0.097], ["O", 0.5048, 0.8419, 0.7508], ["O", 0.1966, 0.4479, 0.6048], ["O", 0.5912, 0.9383, 0.9565], ["O", 0.0758, 0.6509, 0.3072], ["O", 0.6553, 0.1486, 0.533], ["O", 0.4863, 0.4938, 0.2037], ["O", 0.2621, 0.2314, 0.8186], ["O", 0.8706, 0.3509, 0.1222], ["O", 0.9935, 0.3755, 0.3368], ["O", 0.7075, 0.5284, 0.9833], ["Ti", 0.4692, 0.4221, 0.0355], ["Ti", 0.183, 0.8862, 0.9961], ["Ti", 0.206, 0.0042, 0.2899], ["O", 0.99, 0.9039, 0.2953], ["O", 0.6629, 0.0863, 0.8178], ["O", 0.3665, 0.8578, 0.4609], ["O", 0.4958, 0.7035, 0.5746], ["O", 0.0702, 0.0125, 0.9623], ["O", 0.2079, 0.8519, 0.3082], ["Ga", 0.0658, 0.1013, 0.5556], ["Ti", 0.3477, 0.1397, 0.7261], ["Ti", 0.352, 0.8634, 0.7858], ["Ti", 0.4533, 0.6434, 0.1599], ["O", 0.7503, 0.9518, 0.6688], ["O", 0.2947, 0.6395, 0.1584], ["O", 0.817, 0.1758, 0.3326], ["O", 0.2885, 0.7452, 0.6968], ["O", 0.5242, 0.9995, 0.4363], ["O", 0.4681, 0.5842, 0.9962], ["O", 0.3191, 0.8193, 0.9453], ["O", 0.7438, 0.7554, 0.5843], ["O", 0.3585, 0.0357, 0.3038], ["O", 0.0729, 0.0862, 0.7125], ["Ti", 0.5246, 0.4427, 0.7362], ["Ga", 0.2437, 0.3179, 0.9439], ["Ga", 0.1267, 0.2844, 0.3561], ["Ti", 0.8538, 0.0548, 0.025], ["O", 0.7989, 0.7054, 0.3207], ["O", 0.6019, 0.3342, 0.1011], ["O", 0.6801, 0.556, 0.5144], ["O", 0.725, 0.1283, 0.062], ["O", 0.3649, 0.02, 0.8572], ["O", 0.357, 0.1791, 0.5601], ["O", 0.5692, 0.9791, 0.2008], ["Ga", 0.9288, 0.0579, 0.3294], ["Ga", 0.8383, 0.8522, 0.2658], ["O", 0.3369, 0.5867, 0.4501], ["O", 0.3269, 0.9832, 0.6564], ["Ga", 0.5802, 0.1446, 0.1402], ["Ti", 0.0185, 0.9755, 0.8157], ["Ti", 0.6647, 0.0901, 0.3915], ["Ti", 0.6578, 0.4109, 0.4879], ["O", 0.7667, 0.9626, 0.3681], ["O", 0.0613, 0.2533, 0.5095], ["O", 0.8097, 0.3421, 0.4998], ["O", 0.4726, 0.7634, 0.2626]]}, "run_times": ["r²SCAN and HSE06 on the channel in our DFT code, 2 runs (3 to 12 atoms): 17 to 235 s each on 16 vCPUs (AMD EPYC, Intel Xeon).", "melt and quench of the film with PET-MAD, 16 runs (163 atoms): 2,691 to 2,985 s each on 4 vCPUs (AMD EPYC).", "relaxation of the sheet on the film with PET-MAD and D3, 16 runs (199 atoms): 531 to 1,310 s each on 4 vCPUs (AMD EPYC, Intel Xeon).", "r²SCAN+rVV10 relaxation of the stack in our DFT code, 16 runs (199 atoms): 141 to 781 s each on 16 vCPUs (AMD EPYC, Intel Xeon).", "melt, quench and vibrations of the glass with PET-MAD, on its energy's gradient, 6 runs (114 atoms): 4,845 to 5,196 s each on 4 vCPUs (AMD EPYC).", "r²SCAN relaxation of the glass in our DFT code, 6 runs (114 atoms): 196 to 610 s each on 16 vCPUs (AMD EPYC).", "levels of the glass in our DFT code, once with HSE06 and twice with dielectric-dependent PBE0, 6 runs (114 atoms): 370 to 831 s each on 16 vCPUs (AMD EPYC, Intel Xeon)."]}